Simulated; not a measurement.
{"formula": "MnFeB", "space_group": "P-1", "property": "relaxed structure and formation energy", "method": {"name": "r²SCAN", "program": "dft", "known_error": "On magnetic metals in our tests, it missed measured formation enthalpies by 0.08 eV per atom and volumes by 2% on average. Its competing phases and elements may have used any of our builds. Put on one zero, their energies agreed within 0.13 meV per atom in nine of ten, but about one magnetic run in fifty ended in another state."}, "notes": ["A learned potential took the relaxation's first steps, and DFT finished it. No distortion of lower symmetry was looked for, except any that an order of spins or orbitals brings, so the crystal may be unstable against one.", "The hull is built from a list of measured and predicted phases of these elements, in the same method. Most of those were relaxed by a learned potential and then loosely by DFT, which in a few left the potential's cell as it was.", "In our tests the cohesive energies of 22 transition metals missed by 0.4 eV per atom on average, and a compound carries its elements' errors in proportion.", "The states at the Fermi level are averaged over about 0.1 eV.", "The crystal's structure is within 0.1 Å of space group C2/m.", "r²SCAN puts the magnetic metals Cr, Fe and Co too low in energy beside many of their compounds, so one that has been made can seem unstable, most of all where that element is among its competing phases. In our tests, the formation energies of CoSb, Co₂P, Zr₂Co, HfCo₂, FeGe, FeSi and Cr₃Si lay about 0.1 to 0.2 eV per atom above measured ones, but those of Pt's alloys with Cr or Fe (CrPt₃, FePt, FePt₃ and Fe₃Pt) lay about as far below.", "r²SCAN can give a metal moments that are too large, or that the real one lacks, and can choose the wrong order."], "caution": "Some of these results are doubtful; see the notes after them.", "values": {"formation_energy_eV_per_atom": -0.225, "energy_above_hull_meV_per_atom": 88, "cohesive_energy_eV_per_atom": 4.92, "band_gap_eV": 0.0, "states_at_fermi_level_per_eV_per_atom": 0.39, "unenhanced_sommerfeld_coefficient_mJ_per_K2_per_mol_of_atoms": 0.92, "density_g_per_cm3": 7.14, "volume_Å3_per_atom": 9.43, "magnetic_order": "antiferromagnetic", "kind_of_order_is_decided_in_this_method": true, "net_moment_μB_per_formula_unit": 0.0, "dimensions_of_bonding": 3, "is_polar": false, "nearest_neighbours_Å": {"B–B": 1.87, "Fe–B": 2.16, "Mn–B": 2.17}, "neighbours": {"Mn": "4 B (1 at 2.17, 1 at 2.21 and 2 at 2.23 Å), 3 Mn (1 at 2.35, 1 at 2.49 and 1 at 2.53 Å) and 8 Fe at 2.61 to 2.83 Å", "Fe": "4 B (1 at 2.16, 1 at 2.20 and 2 at 2.21 Å), 3 Fe (1 at 2.43, 1 at 2.44 and 1 at 2.51 Å) and 8 Mn at 2.61 to 2.83 Å", "B": "1 B at 1.87 Å, 4 Fe (1 at 2.16, 1 at 2.20 and 2 at 2.21 Å) and 4 Mn (1 at 2.17, 1 at 2.21 and 2 at 2.23 Å)"}, "lowest_mixture_of_other_formulas": [{"formula": "MnB", "space_group": "Pnma", "share_of_atoms": 0.667, "formation_energy_eV_per_atom": -0.468, "structure_is_from": "the Materials Project"}, {"formula": "Fe", "share_of_atoms": 0.333}], "energy_above_that_mixture_meV_per_atom": 88}, "structure": {"cell": {"a": 4.201, "b": 4.202, "c": 4.217, "alpha": 105.68, "beta": 118.25, "gamma": 104.37}, "sites": [["Mn", "2i", 0.1569, 0.4845, 0.3318], ["Fe", "2i", 0.3253, 0.1658, 0.8471], ["B", "2i", 0.2809, 0.994, 0.2807]], "relaxed_in": "r²SCAN", "before_relaxation": {"source": "a calculated one from the Materials Project", "space_group": "Fmmm", "cell": {"a": 4.206, "b": 7.154, "c": 7.198}, "sites": [["Mn", "8h", 0, 0.1629, 0], ["Fe", "8i", 0, 0, 0.3333], ["B", "8f", 0.25, 0.25, 0.25]]}}, "notes_on_the_results": {"notes": ["The crystal's relaxation began in space group Fmmm with 6 atoms in the primitive cell, and didn't keep that symmetry.", "The formation energy is relative to antiferromagnetic δ-Mn (lower in r²SCAN than its usual form), ferromagnetic bcc Fe and α-rhombohedral B.", "Another structure of this formula, one from the Materials Project in space group Fmmm, lies 3 meV per atom above the crystal, which counts as a tie, and has nearly the same volume.", "Against the structure on which the magnetic orders were first compared, the lowest one's relaxation strains the crystal by up to 1.8% and shifts atoms by up to 0.15 Å."]}, "run_times": {"relaxation_and_ground_state": ["The learned potential PET-OMat, first guess at the structure, which DFT may not use (6 atoms): 11 s on 4 vCPUs (AMD EPYC).", "r²SCAN single point, 23 runs: from 4 s (6 atoms, 768 k-points, light settings) to 58 s (12 atoms, 384 k-points, spin-polarised, light settings) on 4 vCPUs, summing to 6.5 min.", "r²SCAN single point, 4 runs (12 atoms, spin-polarised): from 7 s (384 k-points, light settings) to 1.7 min (840 k-points) on 16 vCPUs, summing to 2.4 min.", "r²SCAN single point (12 atoms, 384 k-points, spin-polarised, light settings): 3 s on one H100 GPU.", "r²SCAN relaxation, 3 runs (spin-polarised): from 21 s (12 atoms, 375 k-points, 7 steps) to 39 s (6 atoms, 9×9×9 k-mesh, 10 steps) on 4 vCPUs (AMD EPYC 9R45), summing to 84 s.", "r²SCAN relaxation, 2 runs (12 atoms, 360 k-points, spin-polarised): 26 s (8 steps) and 48 s (9 steps) on 16 vCPUs.", "r²SCAN single point (6 atoms, 768 k-points, spin-polarised, light settings): 1.8 min on 4 vCPUs (Intel Xeon 6975P-C).", "r²SCAN single point with band energies (12 atoms, 840 k-points, bands at 521 k-points, spin-polarised): 70 s on 16 vCPUs (Intel Xeon).", "r²SCAN single point with band energies (12 atoms, 840 k-points, bands at 521 k-points, spin-polarised): 5 s on one H100 GPU.", "Together these used 1.9 vCPU-hours and 8 s of an H100."]}}